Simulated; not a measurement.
{"formula": "Na6BaBr8", "space_group": "Fm-3m", "property": "relaxed structure and formation energy", "method": {"name": "r²SCAN+rVV10", "program": "dft"}, "notes": ["A learned potential took the relaxation's first steps, and DFT finished it. No distortion of lower symmetry was looked for, except any that an order of spins or orbitals brings, so the crystal may be unstable against one.", "The hull is built from a list of measured and predicted phases of these elements, in the same method. Most of those were relaxed by a learned potential and then loosely by DFT, which in a few left the potential's cell as it was.", "A label such as Br1 counts that element's sites, in the structure's order.", "The formation energy is relative to bcc Na, bcc Ba and solid Br₂.", "Our list of phases has no other structure of this formula, so none was compared.", "The gap of a halide in r²SCAN+rVV10 is typically 25 to 35% too narrow, by our tests."], "values": {"formation_energy_eV_per_atom": -1.885, "energy_above_hull_meV_per_atom": 66, "cohesive_energy_eV_per_atom": 3.28, "band_gap_eV": 4.8, "gap_is_direct": true, "least_direct_gap_eV": 4.8, "density_g_per_cm3": 3.52, "volume_Å3_per_atom": 28.74, "magnetic_order": "none", "dimensions_of_bonding": 3, "is_polar": false, "nearest_neighbours_Å": {"Na–Br": 3.0, "Ba–Br": 3.13}, "neighbours": {"Na": "6 Br at 3.00 Å [NaBr₆ octahedron, angles 85 to 95°]", "Ba": "6 Br at 3.13 Å [BaBr₆ octahedron]", "Br1": "6 Na at 3.00 Å", "Br2": "4 Na at 3.00 Å and 1 Ba at 3.13 Å"}, "lowest_mixture_of_other_formulas": [{"formula": "NaBr", "space_group": "Fm-3m", "share_of_atoms": 0.8, "formation_energy_eV_per_atom": -1.8, "structure_is_from": "the Materials Project"}, {"formula": "BaBr2", "space_group": "Pnma", "share_of_atoms": 0.2, "formation_energy_eV_per_atom": -2.556, "structure_is_from": "the Materials Project"}], "energy_above_that_mixture_meV_per_atom": 66}, "structure": {"cell": {"a": 11.992}, "sites": [["Na", "24d", 0, 0.25, 0.25], ["Ba", "4a", 0, 0, 0], ["Br", "8c", 0.25, 0.25, 0.25], ["Br", "24e", 0.2613, 0, 0]], "relaxed_in": "r²SCAN+rVV10", "before_relaxation": {"source": "a calculated one from the Alexandria database", "space_group": "Fm-3m", "cell": {"a": 12.309}, "sites": [["Na", "24d", 0, 0.25, 0.25], ["Ba", "4a", 0, 0, 0], ["Br", "8c", 0.25, 0.25, 0.25], ["Br", "24e", 0.2574, 0, 0]]}}, "notes_on_the_results": {"notes": ["Through its 6 Br, Na shares edges with 8 Na and 2 Ba, and corners with 6 Na (Na–Br–Na 175 to 180°). Through its 6 Br, Ba shares edges with 12 Na.", "No moments survive from a start with parallel spins.", "The band gap is direct, at Γ."], "on_the_method": {"known_error": "On compounds with a large volume per atom in our tests, it missed measured formation enthalpies by 0.06 eV per atom and volumes by 1.7% on average. Its competing phases and elements may have used any of our builds. Put on one zero, their energies agreed within 0.13 meV per atom in nine of ten, but about one magnetic run in fifty ended in another state."}}, "run_times": {"relaxation_and_ground_state": ["The learned potential PET-MAD, first guess at the structure, which DFT may not use (15 atoms): 10 s on 4 vCPUs (AMD EPYC).", "r²SCAN+rVV10 single point, 2 runs (15 atoms): 19 s (5×5×5 k-mesh) and 21 s (3×3×3 k-mesh, spin-polarised) on 4 vCPUs (Intel Xeon).", "r²SCAN+rVV10 relaxation (15 atoms, 3×3×3 k-mesh, 5 steps): 17 s on 4 vCPUs (Intel Xeon).", "r²SCAN+rVV10 single point with band energies (15 atoms, 3×3×3 k-mesh, bands at 22 k-points): 8 s on 16 vCPUs (Intel Xeon).", "r²SCAN+rVV10 single point with band energies (15 atoms, 3×3×3 k-mesh, bands at 2 k-points): 6 s on 4 vCPUs (Intel Xeon).", "Together these used 7.0 vCPU-minutes."]}}